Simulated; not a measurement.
{"formula": "LaRhIrAs2", "space_group": "P4/nmm", "property": "magnetic moments under pressure", "method": {"name": "r²SCAN, from cells of slightly less and more volume with the shape and atoms relaxed, at 0 K", "program": "dft", "known_error": "In our tests of r²SCAN on three strongly magnetic metals, the net moment's fall with pressure was within 12% of the measured one in two of them, but three times too small in YFe₂, and in 29 crystals whose d ln m/d ln V was 1 or more, another meta-GGA found no magnetic order in half, and typically differed by a factor of two in the rest."}, "notes": ["The values leave out spin–orbit coupling.", "The remaining notes are on the crystal's structure and ground state.", "The magnetic orders were compared without spin–orbit coupling, which is strong on Rh, and can change which is lowest."], "caution": "The crystal's structure or ground state is in some doubt; see the notes after the results.", "values": {"log_moment_slope_with_log_volume": 2.31, "hydrostatic_bulk_modulus_GPa": 150}, "structure": {"origin_choice": 2, "cell": {"a": 4.379, "c": 9.793}, "sites": [["La", "2c", 0.25, 0.25, 0.2555], ["Rh", "2a", 0.75, 0.25, 0], ["Ir", "2c", 0.25, 0.25, 0.6141], ["As", "2b", 0.75, 0.25, 0.5], ["As", "2c", 0.25, 0.25, 0.8673]], "relaxed_in": "r²SCAN", "starting_structure": "a calculated one from the Open Quantum Materials Database"}, "ground_state": {"method": "r²SCAN", "program": "dft", "energy_above_hull_meV_per_atom": 0, "magnetic_order": "antiferromagnetic", "kind_of_order_is_decided_in_this_method": false}, "notes_on_the_results": {"notes": ["With 2% less and more volume (steps of 0.02 in ln V), and the shape and atoms relaxed, in the same magnetic order, the pressure changes by +3.16 and −2.86 GPa, which is a bulk modulus of 150 GPa. Each 1% of volume changes a by 0.36% and c by 0.27%.", "The integral of the spin density's size, which is 0.10 μB per atom, changes by −4.69% when squeezed and by +4.55% when stretched, so d ln m/d ln V is 2.31.", "The remaining notes are on the crystal's structure and ground state.", "The magnetic order is undecided, since the lowest states are too close to rank with confidence. DFT often gives a metal weak moments that the real one lacks, so this one's may not be real."]}, "run_times": {"this_property": ["r²SCAN relaxation in a fixed cell, 5 runs (20 atoms, 256 k-points, spin-polarised): from 44 s (2 steps) to 89 s (4 steps) on 16 vCPUs (AMD EPYC), summing to 5.0 min."]}}